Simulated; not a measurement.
{"formula": "CuPd3O8", "space_group": "C2/m", "property": "effective masses", "method": {"name": "r²SCAN+rVV10 without spin–orbit coupling or phonons, as the bare bands' conductivity masses, averaged over each edge's carriers at 300 K", "program": "The DFT code and BoltzTraP2 26.3.1"}, "notes": ["A carrier's mass is the harmonic mean over directions.", "The distance to the next band is the least at one k-point, among the states within 0.1 eV of the edge.", "The moments are held in their order, which a real crystal may have lost at 300 K. Another order, even of nearly the same energy, can halve or double a heavy mass.", "The remaining notes are on the crystal's structure and ground state.", "r²SCAN binds monovalent Cu in oxides too weakly against divalent Cu and the metal, by about 0.1 eV for each Cu atom in our test against measurement. So it makes Cu₂O unstable against CuO and Cu, though the real one is stable.", "Without a U, the gap in r²SCAN+rVV10 of a compound with moments on an open d shell can be several times too narrow.", "r²SCAN+rVV10 can choose the wrong magnetic order, or give one to a crystal that really has none."], "caution": "Some of these results are doubtful; see the notes after them.", "structure": {"cell": {"a": 9.162, "b": 5.986, "c": 5.499, "beta": 118.03}, "sites": [["Cu", "2a", 0, 0, 0], ["Pd", "2b", 0, 0.5, 0], ["Pd", "4f", 0.25, 0.25, 0.5], ["O", "4i", 0.2534, 0, 0.2646], ["O", "4i", 0.2568, 0, 0.7455], ["O", "8j", 0.0091, 0.2369, 0.2352]], "relaxed_in": "r²SCAN+rVV10", "starting_structure": "a calculated one from the Alexandria database"}, "values": {"electron_mass_mₑ": 3.1, "electron_masses_by_direction_mₑ": {"at 8° from c": 1.8, "along b": 4.0, "at 8° from the normal to the bc plane": 6.4}, "electron_mass_within_layers_mₑ": 3.2, "electron_density_of_states_mass_mₑ": 4.6, "effective_density_of_conduction_states_at_300_K_per_cm3": 2.5e+20, "distance_to_the_next_conduction_band_of_its_spin_eV": 0.22, "hole_mass_mₑ": 2.1, "hole_masses_by_direction_mₑ": {"along b": 1.4, "at 21° from the normal to the ab plane": 1.6, "along [10−1]": 7.2}, "hole_mass_within_layers_mₑ": 1.5, "hole_density_of_states_mass_mₑ": 2.4, "effective_density_of_valence_states_at_300_K_per_cm3": 9.2e+19, "distance_to_the_next_valence_band_of_its_spin_eV": 0.2}, "ground_state": {"method": "r²SCAN+rVV10", "program": "dft", "energy_above_hull_meV_per_atom": 122, "magnetic_order": "antiferromagnetic"}, "notes_on_the_results": {"notes": ["The gap of these bands, 0.11 eV, is well under HSE06's, 0.90, but HSE06 can overstate the gaps of such compounds, so either may be the nearer.", "The magnetic cell is twice as large as the crystal's primitive cell. That folds the bands, so the next band can be the same one, brought from another wavevector.", "The remaining notes are on the crystal's structure and ground state.", "The crystal's relaxation began in space group R-3m with 12 atoms in the primitive cell, and didn't keep that symmetry.", "Against the structure on which the magnetic orders were first compared, the lowest one's relaxation shifts atoms by up to 0.12 Å."], "on_the_method": {"known_error": "We have no test on magnets or on bands as narrow as its electrons', whose masses depend strongly on the functional, and whose real carriers often hop as small polarons."}}, "run_times": {"this_property": ["r²SCAN+rVV10 single point with band energies, 6 runs (24 atoms, 384 k-points, spin-polarised): from 43 s (bands at 1 k-point) to 2.0 min (bands at 320 k-points) on 16 vCPUs (AMD EPYC), summing to 8.6 min.", "BoltzTraP2, band interpolation and Boltzmann transport (24 atoms, 12 bands, 565 irreducible k-points): 9 s on 4 vCPUs (AMD EPYC).", "Together these used 2.3 vCPU-hours."]}}